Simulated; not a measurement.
{"formula": "MgMn5Se6", "space_group": "C2/m", "property": "effective masses", "method": {"name": "r²SCAN without spin–orbit coupling or phonons, as the bare bands' conductivity masses, averaged over each edge's carriers at 300 K", "program": "The DFT code and BoltzTraP2 26.3.1", "known_error": "We have no test on magnets, whose masses depend strongly on the functional."}, "notes": ["A carrier's mass is the harmonic mean over directions.", "The distance to the next band is the least at one k-point, among the states within 0.1 eV of the edge.", "The masses are averaged over magnetic domains.", "The moments are held in their order, which a real crystal may have lost at 300 K. Another order, even of nearly the same energy, can halve or double a heavy mass.", "The remaining notes are on the crystal's structure and ground state.", "r²SCAN can choose the wrong magnetic order, or give one to a crystal that really has none."], "caution": "The crystal's structure or ground state is in some doubt; see the notes after the results.", "values": {"electron_mass_mₑ": 0.99, "electron_masses_by_direction_mₑ": {"along b": 0.71, "at 7° from [101]": 1.0, "at 7° from [10−1]": 1.6}, "electron_density_of_states_mass_mₑ": 1.0, "effective_density_of_conduction_states_at_300_K_per_cm3": 2.5e+19, "distance_to_the_next_conduction_band_of_its_spin_eV": 0.01, "hole_mass_mₑ": 0.49, "hole_masses_by_direction_mₑ": {"at 12° from [101]": 0.41, "at 12° from [10−1]": 0.46, "along b": 0.68}, "hole_density_of_states_mass_mₑ": 1.0, "effective_density_of_valence_states_at_300_K_per_cm3": 2.5e+19, "distance_to_the_next_valence_band_of_its_spin_eV": 0.0}, "structure": {"cell": {"a": 6.657, "b": 11.522, "c": 6.656, "beta": 109.42}, "sites": [["Mg", "2a", 0, 0, 0], ["Mn", "2d", 0, 0.5, 0.5], ["Mn", "4g", 0, 0.3337, 0], ["Mn", "4h", 0, 0.1671, 0.5], ["Se", "4i", 0.2509, 0, 0.7484], ["Se", "8j", 0.2496, 0.3327, 0.7501]], "relaxed_in": "r²SCAN", "starting_structure": "a calculated one from the Alexandria database"}, "ground_state": {"method": "r²SCAN", "program": "dft", "energy_above_hull_meV_per_atom": 39, "magnetic_order": "antiferromagnetic"}, "notes_on_the_results": {"notes": ["The magnetic cell is twice as large as the crystal's primitive cell. That folds the bands, so the next band can be the same one, brought from another wavevector.", "The remaining notes are on the crystal's structure and ground state.", "In its magnetic order, a distortion shifts atoms by up to 0.02 Å, which is averaged out in the structure that is given.", "Without a U, the gap in r²SCAN of a compound with moments on an open d shell can be several times too narrow."]}, "run_times": {"this_property": ["r²SCAN single point with band energies, 5 runs (24 atoms, 90 k-points, spin-polarised): from 76 s (bands at 62 k-points) to 4.0 min (bands at 320 k-points) on 16 vCPUs (AMD EPYC), summing to 13 min.", "BoltzTraP2, band interpolation and Boltzmann transport (24 atoms, 20 bands, 562 irreducible k-points): 11 s on 4 vCPUs (AMD EPYC).", "Together these used 3.4 vCPU-hours."]}}